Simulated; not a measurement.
{"formula": "LiErSe2", "space_group": "R-3m", "property": "effective masses", "method": {"name": "r²SCAN without spin–orbit coupling or phonons, as the bare bands' conductivity masses, averaged over each edge's carriers at 300 K", "program": "Our DFT code and BoltzTraP2 26.3.1", "known_error": "We have no test with 4f electrons in the core, and in our tests against HSE06 with spin–orbit coupling, r²SCAN's mean masses were 8% off for the electrons of 12 semiconductors and 13% off for the holes of nine, which were mostly too light."}, "notes": ["A carrier's mass is the harmonic mean over directions.", "The distance to the next band is the least at one k-point, among the states within 0.1 eV of the edge.", "Real 4f levels, which are left out, can lie within the gap, and then take the place of a band edge.", "Coordinates of k are in the reciprocal axes of the conventional cell.", "The remaining notes are on the crystal's structure and ground state.", "Er is calculated as trivalent, with its 4f electrons held in the core, so their moment and levels are left out. Its PAW file is pslibrary's, regenerated with an added f projector that was set by agreement with VASP.", "The gap in r²SCAN is usually too narrow, but the 4f levels that are left out, above all Pr's and Tb's, can really lie inside a wide gap, and make the real one narrower still."], "caution": "The crystal's structure or ground state is in some doubt; see the notes after the results.", "structure": {"cell": {"a": 4.019, "c": 19.422}, "sites": [["Li", "3a", 0, 0, 0], ["Er", "3b", 0, 0, 0.5], ["Se", "6c", 0, 0, 0.2498]], "relaxed_in": "r²SCAN", "starting_structure": "a calculated one from the Materials Project"}, "values": {"electron_mass_mₑ": 0.44, "electron_masses_by_direction_mₑ": {"in the ab plane": 0.4, "along c": 0.55}, "electron_density_of_states_mass_mₑ": 1.2, "effective_density_of_conduction_states_at_300_K_per_cm3": 3.1e+19, "conduction_bottom_at": "zone-boundary point k = (0, 0.5, 1)", "distance_to_the_next_conduction_band_eV": 2.53, "hole_mass_mₑ": 0.78, "hole_masses_by_direction_mₑ": {"in the ab plane": 1.7, "along c": 0.37}, "hole_density_of_states_mass_mₑ": 2.2, "effective_density_of_valence_states_at_300_K_per_cm3": 8.4e+19, "valence_top_at": "near k = (0.04, 0.04, 0)", "distance_to_the_next_valence_band_eV": 0.0}, "ground_state": {"method": "r²SCAN", "program": "our DFT code", "energy_above_hull_meV_per_atom": 0, "magnetic_order_without_4f_moments": "none"}, "notes_on_the_results": {"notes": ["The remaining notes are on the crystal's structure and ground state.", "Learned potentials relaxed some other structures of this formula and put them higher, and DFT didn't calculate them, so one may still be lower."]}, "run_times": {"this_property": ["Our DFT code, r²SCAN single point with band energies, 6 runs (4 atoms, 108 k-points): from 4 s (bands at 1 k-point) to 9 s (bands at 320 k-points) on 4 vCPUs (AMD EPYC), summing to 41 s.", "BoltzTraP2, band interpolation and Boltzmann transport (4 atoms, 4 bands, 500 irreducible k-points): 9 s on 4 vCPUs (Intel Xeon).", "Together these used 3.3 vCPU-minutes."]}}